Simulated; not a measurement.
{"formula": "CrHf3Se8", "space_group": "R-3m", "property": "altermagnetism and spin splitting", "method": {"name": "r²SCAN+rVV10", "program": "dft", "known_error": "Its classing of a given order agreed with a second analysis for all 137 antiferromagnets in our tests, so it is as sure as the calculated order and structure."}, "notes": ["These values belong to the calculated collinear order, which may well not be the real one, and another order would have others.", "The values leave out spin–orbit coupling.", "The remaining notes are on the crystal's structure and ground state.", "Without a U, r²SCAN+rVV10 can turn an insulating sulfide or selenide with moments into a metal, as r²SCAN did GaV₄S₈ in our tests, though most such metals had no gap in HSE06 either.", "r²SCAN+rVV10 can give a metal moments that are too large, or that the real one lacks, and can choose the wrong order."], "caution": "The crystal's structure or ground state is in some doubt; see the notes after the results.", "structure": {"cell": {"a": 7.361, "c": 18.88}, "sites": [["Cr", "3a", 0, 0, 0], ["Hf", "9e", 0.5, 0, 0], ["Se", "6c", 0, 0, 0.2487], ["Se", "18h", 0.1612, 0.8388, 0.0815]], "relaxed_in": "r²SCAN+rVV10", "starting_structure": "a calculated one from the Alexandria database"}, "values": {"is_altermagnet": false, "largest_spin_moment_within_a_sphere_μB": 2.84}, "ground_state": {"method": "r²SCAN+rVV10", "program": "dft", "energy_above_hull_meV_per_atom": 50, "magnetic_order": "antiferromagnetic", "kind_of_order_is_decided_in_this_method": false}, "notes_on_the_results": {"notes": ["In the calculated order, spins are parallel out to 7.36 Å, and opposed in all of the Cr–Cr pairs at 7.59 Å and in all at 10.58 Å. The real crystal's pattern can be another.", "It isn't an altermagnet, since a translation takes one spin's atoms to the other's, which makes the two spins' bands the same at every k-point. None of the orders that were searched is one.", "The remaining notes are on the crystal's structure and ground state.", "The crystal's relaxation began in space group C2/m with 12 atoms in the primitive cell, and ended within 0.03 Å of the higher symmetry of space group R-3m.", "The magnetic order is undecided, since the lowest states are too close to rank with confidence.", "The ground state's Fermi level lies about 0.5 eV below a gap of about 0.7 eV, with 2 holes between them for every 24 atoms."]}}